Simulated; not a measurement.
{"formula": "Sr2Au7Bi", "space_group": "P-4m2", "property": "band gap", "method": {"name": "HSE06, without phonons or spin–orbit coupling, but for the values that name the coupling", "program": "dft", "known_error": "In our tests HSE06 closed several narrow gaps, of up to 0.3 eV, and an optical one of 0.75 eV. A zero can also be false where the real crystal has a lower symmetry."}, "structure": {"cell": {"a": 4.314, "c": 12.81}, "sites": [["Sr", "2g", 0, 0.5, 0.233], ["Au", "1a", 0, 0, 0], ["Au", "1b", 0.5, 0.5, 0], ["Au", "1c", 0.5, 0.5, 0.5], ["Au", "2g", 0, 0.5, 0.6553], ["Au", "2g", 0, 0.5, 0.8616], ["Bi", "1d", 0, 0, 0.5]], "relaxed_in": "r²SCAN", "starting_structure": "a calculated one from the Alexandria database"}, "values": {"band_gap_eV": 0.0, "band_gap_with_spin_orbit_eV": 0.0}, "ground_state": {"method": "r²SCAN", "program": "dft", "energy_above_hull_meV_per_atom": 66, "band_gap_eV": 0.0, "band_gap_with_spin_orbit_eV": 0.0, "magnetic_order": "none"}, "notes_on_the_results": {"notes": ["When HSE06 is made self-consistent with spin–orbit coupling, there is still no gap."]}, "run_times": {"this_property": ["HSE06 single point with band energies (10 atoms, 147 k-points, bands at 7 k-points): 2.2 min on 16 vCPUs (Intel Xeon).", "r²SCAN+SOC single point with band energies (10 atoms, 128 k-points, with a search for the band edges over many further k-points): 28 s on 16 vCPUs (AMD EPYC).", "HSE06+SOC single point with band energies (10 atoms, 147 k-points, bands at 4 k-points): 5.6 min on 32 vCPUs (AMD EPYC).", "Together these used 3.7 vCPU-hours."]}}